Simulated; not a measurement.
{"formula": "Y3Co3Ga8", "space_group": "Immm", "property": "relaxed structure and formation energy", "method": {"name": "r²SCAN", "program": "dft", "known_error": "On magnetic metals in our tests, it missed measured formation enthalpies by 0.08 eV per atom and volumes by 2% on average. Its competing phases and elements may have used any of our builds. Put on one zero, their energies agreed within 0.13 meV per atom in nine of ten, but about one magnetic run in fifty ended in another state."}, "notes": ["A learned potential took the relaxation's first steps, and DFT finished it. No distortion of lower symmetry was looked for, except any that an order of spins or orbitals brings, so the crystal may be unstable against one.", "The hull is built from a list of measured and predicted phases of these elements, in the same method. Most of those were relaxed by a learned potential and then loosely by DFT, which in a few left the potential's cell as it was.", "In our tests the cohesive energies of 22 transition metals missed by 0.4 eV per atom on average, and a compound carries its elements' errors in proportion.", "The states at the Fermi level are averaged over about 0.1 eV.", "A label such as Y1 counts that element's sites, in the structure's order.", "The formation energy is relative to hcp Y (ferromagnetic in r²SCAN, unlike the real metal; the moments lower that metal by about 40 meV per Y atom), ferromagnetic fcc Co (lower in r²SCAN than its usual form) and α-Ga.", "Our list of phases has no other structure of this formula, so none was compared.", "r²SCAN puts the magnetic metals Cr, Fe and Co too low in energy beside many of their compounds, so one that has been made can seem unstable, most of all where that element is among its competing phases. In our tests, the formation energies of CoSb, Co₂P, Zr₂Co, HfCo₂, FeGe, FeSi and Cr₃Si lay about 0.1 to 0.2 eV per atom above measured ones, but those of Pt's alloys with Cr or Fe (CrPt₃, FePt, FePt₃ and Fe₃Pt) lay about as far below.", "r²SCAN can give a metal moments that are too large, or that the real one lacks, and can choose the wrong order."], "values": {"formation_energy_eV_per_atom": -0.514, "energy_above_hull_meV_per_atom": 44, "cohesive_energy_eV_per_atom": 4.03, "band_gap_eV": 0.0, "states_at_fermi_level_per_eV_per_atom": 0.31, "unenhanced_sommerfeld_coefficient_mJ_per_K2_per_mol_of_atoms": 0.73, "density_g_per_cm3": 6.97, "volume_Å3_per_atom": 17.03, "magnetic_order": "antiferromagnetic", "kind_of_order_is_decided_in_this_method": true, "net_moment_μB_per_formula_unit": 0.0, "dimensions_of_bonding": 3, "is_polar": false, "nearest_neighbours_Å": {"Co–Ga": 2.52, "Y–Co": 2.91, "Y–Ga": 2.98}, "neighbours": {"Y1": "12 Ga (8 at 3.09 and 4 at 3.11 Å)", "Y2": "4 Co (2 at 2.91 and 2 at 3.12 Å) and 12 Ga at 2.98 to 3.52 Å", "Co1": "4 Ga at 2.52 Å, 4 Co at 2.71 Å and 4 Y at 3.12 Å", "Co2": "6 Ga (2 at 2.52 and 4 at 2.59 Å), 2 Co at 2.71 Å and 2 Y at 2.91 Å", "Ga1": "3 Co (1 at 2.52 and 2 at 2.59 Å), 4 Ga (2 at 2.53, 1 at 2.78 and 1 at 3.08 Å) and 4 Y (2 at 2.98, 1 at 3.11 and 1 at 3.52 Å)", "Ga2": "1 Co at 2.52 Å, 4 Ga (2 at 2.53, 1 at 2.58 and 1 at 2.78 Å) and 5 Y (4 at 3.09 and 1 at 3.44 Å)"}, "shortest_distances_of_other_pairs_Å": {"Y–Y": 3.79}, "lowest_mixture_of_other_formulas": [{"formula": "YGa2", "space_group": "P6/mmm", "share_of_atoms": 0.536, "formation_energy_eV_per_atom": -0.773, "structure_is_from": "the Materials Project"}, {"formula": "YCo6Ga6", "space_group": "Immm", "share_of_atoms": 0.464, "formation_energy_eV_per_atom": -0.31, "structure_is_from": "the Materials Project"}], "energy_above_that_mixture_meV_per_atom": 44}, "structure": {"cell": {"a": 4.14, "b": 9.404, "c": 12.249}, "sites": [["Y", "2a", 0, 0, 0], ["Y", "4i", 0, 0, 0.3095], ["Co", "2d", 0.5, 0, 0.5], ["Co", "4h", 0, 0.1855, 0.5], ["Ga", "8l", 0, 0.2876, 0.1258], ["Ga", "8l", 0, 0.3629, 0.3453]], "relaxed_in": "r²SCAN", "before_relaxation": {"source": "a calculated one from the Alexandria database", "space_group": "Immm", "cell": {"a": 4.137, "b": 9.651, "c": 12.135}, "sites": [["Y", "2a", 0, 0, 0], ["Y", "4i", 0, 0, 0.3271], ["Co", "2d", 0.5, 0, 0.5], ["Co", "4h", 0, 0.2151, 0.5], ["Ga", "8l", 0, 0.2896, 0.1156], ["Ga", "8l", 0, 0.3645, 0.3358]]}}, "run_times": {"relaxation_and_ground_state": ["The learned potential PET-OMat, first guess at the structure, which DFT may not use (14 atoms): 7 s on 4 vCPUs (Intel Xeon).", "r²SCAN single point, 10 runs (14 atoms): from 9 s (135 k-points, light settings) to 52 s (135 k-points, spin-polarised, light settings) on 4 vCPUs, summing to 4.5 min.", "r²SCAN single point, 20 runs (spin-polarised): from 8 s (14 atoms, 180 k-points, light settings) to 1.8 min (28 atoms, 192 k-points) on 16 vCPUs, summing to 10 min.", "r²SCAN relaxation, 4 runs (spin-polarised): from 24 s (14 atoms, 160 k-points, 6 steps) to 1.7 min (28 atoms, 80 k-points, 6 steps) on 16 vCPUs, summing to 4.4 min.", "r²SCAN single point with band energies (28 atoms, 192 k-points, bands at 117 k-points, spin-polarised): 81 s on 16 vCPUs (AMD EPYC).", "Together these used 4.5 vCPU-hours."]}}